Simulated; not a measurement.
{"formula": "CaCuIrO5", "space_group": "P-1", "property": "magnetic ordering temperature, exchange couplings and magnons", "method": {"name": "r²SCAN linear response, with a classical Monte Carlo", "program": "The DFT code and UppASD 6.0.2"}, "notes": ["The spins are turned slightly, with all the electrons free to relax, and the energy is mapped on E = −Σ J e·e over pairs of unit vectors, so a positive J favours parallel spins.", "The response leaves out the U with which the crystal was relaxed.", "The Curie–Weiss temperature is much rougher than an ordering temperature, and can have the wrong sign where couplings compete.", "A coupling's neighbours are the number of such pairs that an atom of its first site has, on average.", "An element's sites are numbered as they come in the structure.", "The values leave out spin–orbit coupling.", "The remaining notes are on the crystal's structure and ground state.", "The ground state's band edges weren't searched for again with spin–orbit coupling, so its gap with that may be too wide. The ground state's two gaps alone don't show whether spin–orbit coupling has inverted the bands.", "The magnetic orders were compared without spin–orbit coupling, which is strong on Ir, and can change which is lowest.", "r²SCAN+U can choose the wrong magnetic order, or give one to a crystal that really has none.", "Where Cu is beyond divalent, the gap and the moments can be false: r²SCAN with a U gave both to LaCuO₃, whose films are paramagnetic metals (Wang et al., arXiv:2504.07369, 2025).", "With a U, an order of the d orbitals can distort a crystal far more than it really does."], "caution": "Some of these results are doubtful; see the notes after them.", "values": {"neel_temperature_K": 121, "mean_field_temperature_K": 237, "curie_weiss_temperature_K": -83, "model_keeps_the_order": true, "magnon_bandwidth_meV": 181, "fastest_magnon_speed_km_per_s": 36, "slowest_magnon_speed_km_per_s": 10.0, "mean_spins_with_what_they_induce_μB": {"Cu": 0.81, "Ir2": 0.85, "Ir1": 2.37}, "chief_couplings": [{"pair": "Cu–Ir1", "distance_Å": 3.13, "neighbours": 1, "spins": "parallel", "J_meV": 12.1}, {"pair": "Cu–Ir1", "distance_Å": 3.29, "neighbours": 1, "spins": "opposed", "J_meV": -16.1}, {"pair": "Cu–Ir2", "distance_Å": 3.55, "neighbours": 1, "spins": "parallel", "J_meV": 0.12}, {"pair": "Cu–Ir2", "distance_Å": 3.79, "neighbours": 1, "spins": "parallel", "J_meV": 1.7}, {"pair": "Cu–Ir2", "distance_Å": 3.86, "neighbours": 1, "spins": "opposed", "J_meV": -6.1}, {"pair": "Ir2–Ir1", "distance_Å": 3.57, "neighbours": 2, "spins": "opposed", "J_meV": 0.9}, {"pair": "Cu–Cu", "distance_Å": 3.66, "neighbours": 1, "spins": "opposed", "J_meV": -4.2}, {"pair": "Cu–Cu", "distance_Å": 6.58, "neighbours": 1, "spins": "parallel", "J_meV": 8.6}, {"pair": "Ir1–Ir1", "distance_Å": 5.27, "neighbours": 2, "spins": "opposed", "J_meV": -10.8}]}, "structure": {"cell": {"a": 5.272, "b": 5.802, "c": 7.149, "alpha": 106.86, "beta": 94.99, "gamma": 111.86}, "sites": [["Ca", "2i", 0.3385, 0.6712, 0.2127], ["Cu", "2i", 0.3849, 0.7458, 0.7504], ["Ir", "1a", 0, 0, 0], ["Ir", "1b", 0, 0, 0.5], ["O", "2i", 0.0792, 0.7012, 0.8844], ["O", "2i", 0.1609, 0.9998, 0.2566], ["O", "2i", 0.2646, 0.8565, 0.5531], ["O", "2i", 0.2771, 0.3391, 0.6216], ["O", "2i", 0.3762, 0.2401, 0.0178]], "relaxed_in": "r²SCAN+U (U = 3 eV on Cu)", "starting_structure": "a calculated one from the Alexandria database"}, "ground_state": {"method": "r²SCAN+U", "program": "dft", "energy_above_hull_meV_per_atom": 41, "magnetic_order": "antiferromagnetic"}, "notes_on_the_results": {"notes": ["In this calculation it has a gap of only 0.10 eV. That is judged on a k-mesh, between whose points so narrow a gap may close. The moments on O2 (0.13 μB), O1 (0.12 μB), O4 (0.26 μB) and O5 (0.24 μB) count as induced, and not as spins. Induced moments are by Hirshfeld's partitioning.", "All of one atom's couplings add up to: Cu +57.7, Ir2 +24.4, Ir1 +75.7 meV. In such a sum each counts as positive where it favours this order. The model fades them out between 7 and 14 Å, and each sum is of the faded ones, though the chief couplings are given whole. In the model, parallel spins lie 33 meV per spin above this order, with the structure held.", "In the model this order is stable against every small turn, so no spiral, canting or other order lies lower.", "The magnons are from linear spin-wave theory without anisotropy. The highest magnons lie above this calculation's gap of about 0.10 eV, though the theory assumes that they lie far below the electrons' own excitations. So their bandwidth may be far too high.", "The response is on a k-mesh of 252 points, with a smearing of 0.1 eV. The DFT code warned that this smearing is too wide for a gap on that mesh, so the couplings may be far from those at 0 K.", "Moments on 4d and 5d elements, here Ir, often shrink when they're turned far, which this model leaves out.", "With the same couplings, quantum spins that all had one S would have mean-field and Curie–Weiss temperatures (S + 1)/S times as large as these classical ones. But the model's moments differ in size, and if the real spins do too, no such factor holds.", "On Cu, r²SCAN's magnons are probably too high, as Sr₂CuO₂Cl₂'s are by nearly half.", "The remaining notes are on the crystal's structure and ground state.", "The crystal's relaxation began in space group C2/c with 16 atoms in the primitive cell, and didn't keep that symmetry.", "The crystal has moments on Ir, which has no U, and in our tests on such compounds so narrow a gap in r²SCAN+U was typically a seventh of HSE06's."]}, "run_times": {"this_property": ["r²SCAN single point (32 atoms, 48 k-points, spin-polarised, light settings): 41 s on 16 vCPUs (AMD EPYC).", "r²SCAN single point with exchange couplings (32 atoms, 252 k-points, spin-polarised): 48 min on 60 vCPUs (Intel Xeon).", "UppASD, classical Heisenberg Monte Carlo temperature scan with the model's ground state and spin waves (8 spins and 972 couplings per cell, supercells of some thousands of spins): 2.5 min on 2 vCPUs (AMD EPYC).", "Together these used 48 vCPU-hours."]}}